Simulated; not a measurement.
{"formula": "Mg8In2Ga", "space_group": "Immm", "property": "orbital make-up of the electronic states", "method": {"name": "r²SCAN, with Löwdin's projections of the states", "program": "our DFT code", "known_error": "In our tests on 61 crystals, our DFT code and VASP agreed within 0.05 eV on a centre and 1 point on a share nine times in ten, but another choice of orbitals often changes a share by 10 to 60% of itself, and typically moves a centre by 0.1 eV, or by 0.3 for an early metal's d and 0.7 for a metal's p."}, "notes": ["Our DFT code projects the states on free atoms' orbitals, made orthogonal by Löwdin's method, and our own script averages over energy, so counts and shares are approximate.", "A shell's centre is the mean energy of the middle 80% of its filled states, over all its element's atoms, and its marks are the means around their 10% and 90% points. Its count includes its share of the bonds, so a formally empty shell has one too.", "Energies are from the Fermi level, and states are counted down to −17 eV. A shell may have gaps between its marks, so its centre is a mean and needn't be a level. Weight in a distant band can pull a mark far out, and the centre too.", "Densities of states are of both spins, and are converged to about 5%, except beside narrow peaks and in dips. Those at the Fermi level are averaged over about 0.1 eV, so beside a steep edge they take in its tail.", "These states are calculated without spin–orbit coupling, which would split In 5p."], "caution": "Some of these results are doubtful; see the notes after them.", "values": {"filled_shells": {"In 5s": {"electrons_per_atom": 1.6, "centre_eV": -6.01, "lower_mark_eV": -7.8, "upper_mark_eV": -2.4}, "In 5p": {"electrons_per_atom": 3.9, "centre_eV": -2.59, "lower_mark_eV": -4.9, "upper_mark_eV": -0.7}, "Ga 4s": {"electrons_per_atom": 1.6, "centre_eV": -6.63, "lower_mark_eV": -8.2, "upper_mark_eV": -2.8}, "Ga 4p": {"electrons_per_atom": 3.9, "centre_eV": -2.53, "lower_mark_eV": -4.7, "upper_mark_eV": -0.7}}, "states_at_the_fermi_level_per_eV_per_atom": 0.31, "mean_states_per_eV_per_atom_in_ranges_from_the_fermi_level": {"−1.5 to 0 eV": 0.33, "−0.3 to 0 eV": 0.29, "0 to 0.3 eV": 0.31, "0 to 1.5 eV": 0.38}, "shares_at_the_fermi_level_percent": {"In 5p": 25, "Ga 4p": 12, "In 5s": 3, "Ga 4s": 1, "the rest": 59}, "states_at_the_fermi_level_per_eV_per_atom_of_its_element": {"In 5s": 0.046, "In 5p": 0.43, "Ga 4s": 0.048, "Ga 4p": 0.39}}, "structure": {"cell": {"a": 4.978, "b": 6.584, "c": 14.812}, "sites": [["Mg", "4g", 0, 0.2484, 0], ["Mg", "4i", 0, 0, 0.1812], ["Mg", "8l", 0, 0.2415, 0.3584], ["In", "4j", 0.5, 0, 0.3218], ["Ga", "2b", 0, 0.5, 0.5]], "relaxed_in": "r²SCAN", "starting_structure": "a calculated one from the Alexandria database"}, "ground_state": {"method": "r²SCAN", "program": "our DFT code", "energy_above_hull_meV_per_atom": 31, "magnetic_order": "none"}, "notes_on_the_results": {"notes": ["Within 1.5 eV of the Fermi level the density of states, per eV and atom and averaged over about 0.1 eV, is highest (0.46) at +1.20 eV. Within 1.5 eV of the Fermi level it is lowest (0.29) at −0.10 eV.", "The rest of the states lies in shells that aren't named, such as most elements' outer s, or in no orbital, as between the atoms. At the Fermi level it is so large that the named shells are a poor description. Most metals' empty p shells aren't projected on, so their neighbours' counts and shares take in part of that weight."]}, "run_times": {"this_property": ["Our DFT code, r²SCAN single point with density of states (11 atoms, 8×8×8 k-mesh, 14×14×14 k-mesh for the density of states): 71 s on 16 vCPUs (Intel Xeon)."]}}